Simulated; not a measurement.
{"property": "energy of a planar fault", "host": "SiC", "host_structure": "zinc-blende", "fault": "shifted antiphase boundary on (1 1 0)", "series": ["The shifted antiphase boundary on (1 1 0) in zinc-blende crystals", "Planar faults in zinc-blende SiC"], "definition": "The energy is the excess over the perfect crystal, for each unit of the fault's area. The two elements change places across the boundary, and one side is shifted by 1/4[1 -1 2], so that as built no like atoms bond. As it relaxed, its two sides moved 0.2 Å sideways from the ideal structure's.", "method": "r²SCAN, with plane waves and PAW, in a periodic cell of 76 atoms with no vacuum, and two boundaries in its 59 Å. The learned potential PET-MAD relaxed 4 shaken starts, and 4 in cells doubled in the plane. r²SCAN relaxed the ideal structure, the potential's lowest and a shake of the best, with the atoms and the cell's third vector free. No atom was added or removed. The plane waves faded out smoothly about a cutoff of 390 eV, with Gaussian smearing of 0.01 eV, and energies are taken to zero width. It was relaxed on 9×6×1 k-points, and its energy is on 15×11×1. The DFT code's search for lower electronic states ran on each final structure, and included magnetic ones. HSE06, PBEsol and LDA repeated it as single points on r²SCAN's structures, at 390, 390 and 390 eV. The structures were scaled by 1.000 for PBEsol and 0.994 for LDA, which brings the pure host to that functional's own volume. HSE06 took the coarser mesh, and its energies add r²SCAN's change from that to the finer one. TASK gave band edges alone. There is no spin–orbit coupling, and no vibration or temperature. Neighbours are listed out to 2.30 Å, or to 1.22 times the nearest one's distance if that is more.", "known_errors": "Boundaries of this sort haven't been checked against measurements. Cells half as long again moved 14 faults' energies by 1.2 mJ/m² (0.5%) on average, and at most by 9 (2.5%). A search with about three times the starts changed none of 19 boundaries drawn at random.", "fault_energy_mJ_per_m2": {"r2SCAN": 1680, "HSE06": 1685, "PBEsol": 1644, "LDA": 1712}, "agreement": "The methods agree on the sign. They span 68, or 4% of their mean size.", "band_edges": {"about": "These are one-electron levels of the repeated cell, with no exciton. Each shift is from the perfect crystal's edge, aligned by the atoms' potentials midway between faults, and a narrowing over the gap means that the bands overlap. r²SCAN looked for the edges at the crystal's valleys and along lines of the plane's zone, and the other functionals took its best k-points, which are in the cell's first two reciprocal vectors. A share is a level's within 4 Å of a fault's middle, where 32% of the atoms lie. A level that the fault binds weakly or repels depends on the faults' spacing. A shift away from the gap comes from the repetition, and a lone fault has none. Against 12 measured falls of an exciton's energy at stacking faults, HSE06's narrowing had a median error of 23% (0.03 eV). It was within 15% for six of seven faults in 4H-SiC and 78% too large for the (4,1) fault, and 31 to 52% too small in GaN, ZnO and GaAs. Other boundaries' levels weren't checked. Cells half as long again moved five narrowings by 0.02 eV (14%) on average, and more than doubled 3C-SiC's, which is polar.", "HSE06": {"perfect_gap_eV": 2.227, "narrowing_eV": 0.069, "last_filled_level": {"shift_eV": 0.149, "share_near_a_fault": 0.99, "k_in_the_plane": [0.0, 0.0]}, "first_empty_level": {"shift_eV": 0.08, "share_near_a_fault": 0.19, "k_in_the_plane": [0.0, 0.0]}}, "r2SCAN": {"perfect_gap_eV": 1.723, "narrowing_eV": 0.073, "last_filled_level": {"shift_eV": 0.152, "share_near_a_fault": 0.99, "k_in_the_plane": [0.0, 0.0]}, "first_empty_level": {"shift_eV": 0.079, "share_near_a_fault": 0.19, "k_in_the_plane": [0.0, 0.0]}}, "TASK": {"perfect_gap_eV": 1.994, "narrowing_eV": 0.077, "last_filled_level": {"shift_eV": 0.162, "share_near_a_fault": 0.99, "k_in_the_plane": [0.0, 0.0]}, "first_empty_level": {"shift_eV": 0.085, "share_near_a_fault": 0.19, "k_in_the_plane": [0.0, 0.0]}}, "agreement_on_the_narrowing": "The methods agree on the sign. They span 0.008, or 11% of their mean size."}, "at_the_fault_r2SCAN": {"energy_for_each_cell_of_the_plane_meV": 1407.3, "area_of_that_cell_ang2": 13.42, "on_the_coarser_mesh_mJ_per_m2": 1680, "expansion_along_the_normal_ang": 0.189, "nearest_inequivalent_atoms": [{"element": "C", "height_ang": -5.49, "neighbours_ang": "4 Si at 1.886", "bader_charge_e": -2.89}, {"element": "Si", "height_ang": -5.48, "neighbours_ang": "4 C at 1.886", "bader_charge_e": 2.89}, {"element": "Si", "height_ang": -3.95, "neighbours_ang": "3 C at 1.884, 1 C at 1.894", "bader_charge_e": 2.89}, {"element": "C", "height_ang": -3.94, "neighbours_ang": "3 Si at 1.885, 1 Si at 1.894", "bader_charge_e": -2.89}, {"element": "C", "height_ang": -2.42, "neighbours_ang": "1 Si at 1.855, 2 Si at 1.872, 1 Si at 1.894", "bader_charge_e": -2.91}, {"element": "Si", "height_ang": -2.4, "neighbours_ang": "1 C at 1.839, 2 C at 1.872, 1 C at 1.894", "bader_charge_e": 2.92}, {"element": "Si", "height_ang": -0.94, "neighbours_ang": "1 C at 1.855, 2 C at 1.869, 1 C at 1.893", "bader_charge_e": 2.9}, {"element": "C", "height_ang": -0.93, "neighbours_ang": "1 Si at 1.839, 2 Si at 1.869, 1 Si at 1.893", "bader_charge_e": -2.91}]}, "starts_on_the_coarser_mesh_r2SCAN": [{"start": "the ideal structure", "atoms": 76, "energy_mJ_per_m2": 1680, "sideways_move_from_the_ideal_ang": 0.24, "ended": "as the one given"}, {"start": "the potential's lowest", "atoms": 76, "energy_mJ_per_m2": 1680, "sideways_move_from_the_ideal_ang": 0.24}, {"start": "a shake of the best", "atoms": 76, "energy_mJ_per_m2": 1680, "sideways_move_from_the_ideal_ang": 0.24}], "perfect_crystal_r2SCAN": {"space_group": "F-43m (216)", "unstrained_cell_to_which_the_indices_refer": {"a_ang": 4.356, "b_ang": 4.356, "c_ang": 4.356, "alpha": 90.0, "beta": 90.0, "gamma": 90.0}, "bulk_modulus_at_fixed_shape_and_sites_GPa": 227, "unstrained_gap_eV": 1.72, "atoms": [{"element": "Si", "neighbours_ang": "4 C at 1.886", "bader_charge_e": 2.89}, {"element": "C", "neighbours_ang": "4 Si at 1.886", "bader_charge_e": -2.89}]}, "structure_r2SCAN": {"space_group": "Pmmn (59)", "cell_ang": [[3.08, 0.0, 0.0], [0.0, 4.356, 0.0], [0.0, 0.0, 58.907]], "atoms_ang": ["Si 1.540 2.298 0.576", "C 0.000 3.387 0.576", "Si 0.000 0.120 2.117", "C 1.540 1.209 2.116", "Si 1.540 2.298 3.657", "C 0.000 3.387 3.657", "Si 0.000 0.120 5.197", "C 1.540 1.209 5.197", "Si 1.540 2.298 6.737", "C 0.000 3.387 6.737", "Si 0.000 0.119 8.278", "C 1.540 1.209 8.277", "Si 1.540 2.303 9.812", "C 0.000 3.388 9.819", "Si 0.000 0.129 11.363", "C 1.540 1.192 11.346", "Si 1.540 2.320 12.818", "C 0.000 3.378 12.831", "C 1.540 2.067 14.694", "Si 0.000 3.125 14.707", "C 0.000 -0.103 16.180", "Si 1.540 0.960 16.162", "C 1.540 2.057 17.706", "Si 0.000 3.143 17.713", "C 0.000 -0.119 19.248", "Si 1.540 0.970 19.247", "C 1.540 2.058 20.788", "Si 0.000 3.147 20.788", "C 0.000 -0.120 22.328", "Si 1.540 0.969 22.328", "C 1.540 2.058 23.869", "Si 0.000 3.147 23.869", "C 0.000 -0.120 25.409", "Si 1.540 0.969 25.409", "C 1.540 2.058 26.949", "Si 0.000 3.147 26.949", "C 0.000 -0.120 28.489", "Si 1.540 0.969 28.489", "C 1.540 2.058 30.030", "Si 0.000 3.147 30.030", "C 0.000 -0.120 31.570", "Si 1.540 0.969 31.570", "C 1.540 2.058 33.110", "Si 0.000 3.147 33.110", "C 0.000 -0.120 34.650", "Si 1.540 0.969 34.650", "C 1.540 2.058 36.190", "Si 0.000 3.147 36.190", "C 0.000 -0.119 37.731", "Si 1.540 0.970 37.732", "C 1.540 2.057 39.272", "Si 0.000 3.143 39.265", "C 0.000 -0.103 40.799", "Si 1.540 0.960 40.816", "C 1.540 2.067 42.284", "Si 0.000 3.125 42.271", "Si 1.540 2.320 44.160", "C 0.000 3.378 44.148", "Si 0.000 0.129 45.616", "C 1.540 1.192 45.633", "Si 1.540 2.303 47.166", "C 0.000 3.388 47.160", "Si 0.000 0.119 48.700", "C 1.540 1.209 48.701", "Si 1.540 2.298 50.242", "C 0.000 3.387 50.241", "Si 0.000 0.120 51.782", "C 1.540 1.209 51.782", "Si 1.540 2.298 53.322", "C 0.000 3.387 53.322", "Si 0.000 0.120 54.862", "C 1.540 1.209 54.862", "Si 1.540 2.298 56.402", "C 0.000 3.387 56.402", "Si 0.000 0.120 57.943", "C 1.540 1.209 57.943"]}, "run_times": ["r²SCAN relaxation of the perfect crystal, in the DFT code (2 atoms): 8 s on 8 vCPUs (AMD EPYC).", "a search of a boundary's structures on the learned potential PET-MAD (76 atoms): 82 s on 16 vCPUs (Intel Xeon).", "r²SCAN relaxation of a fault, with single points of it and of the perfect crystal, in the DFT code (76 atoms): 961 s on 16 vCPUs (AMD EPYC).", "HSE06 single points on r²SCAN's structures, in the DFT code (76 atoms): 28 s on one H100.", "PBEsol search for the perfect crystal's volume, in the DFT code (2 atoms): 3 s on 8 vCPUs (AMD EPYC).", "PBEsol single points on r²SCAN's structures, in the DFT code, 2 runs (76 atoms): 78 to 134 s each on 16 vCPUs (Intel Xeon, Intel Xeon 6975P-C).", "LDA search for the perfect crystal's volume, in the DFT code (2 atoms): 4 s on 8 vCPUs (AMD EPYC).", "LDA single points on r²SCAN's structures, in the DFT code, 2 runs (76 atoms): 83 to 134 s each on 16 vCPUs (Intel Xeon).", "TASK single points on r²SCAN's structures, in the DFT code, 2 runs (76 atoms): 227 to 351 s each on 16 vCPUs (Intel Xeon)."]}